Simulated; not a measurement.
{"formula": "YScC", "space_group": "C2/m", "property": "electric field gradients and quadrupole couplings", "method": {"name": "r²SCAN+rVV10", "program": "dft", "known_error": "In our tests on 74 crystals, none a known magnet or with a U, 83 quadrupole couplings lay typically 10% from the measured ones, but small ones can be far off, and in four salts with nearly degenerate d orbitals Fe's Mössbauer splittings were mostly 1.6 to 3 times too large."}, "notes": ["The gradients are for atoms at rest. Vzz is the tensor's principal value of largest size. A coupling is the size of eQVzz/h, for the isotope's tabulated quadrupole moment Q (Stone, IAEA, INDC(NDS)-0833, 2021).", "The gradients are those of the magnetic state, whose order, uneven filling of the orbitals or slight distortion can give a site a gradient or an asymmetry that the structure's symmetry forbids. Where it makes a site's atoms differ, the largest is given. An NQR line leaves out the hyperfine field of that order, which would split it."], "caution": "Some of these results are doubtful; see the notes after them.", "structure": {"cell": {"a": 11.889, "b": 3.486, "c": 5.985, "beta": 101.7}, "sites": [["Y", "4i", 0.1319, 0, 0.366], ["Sc", "4i", 0.352, 0, 0.1229], ["C", "4i", 0.2466, 0, 0.76]], "relaxed_in": "r²SCAN+rVV10", "starting_structure": "a calculated one from the Alexandria database"}, "values": {"sites": {"Y": {"Vzz_1e21_V_per_m2": -2.0, "asymmetry": 0.73}, "Sc": {"Vzz_1e21_V_per_m2": 0.81, "asymmetry": 0.3, "Vzz_axis": "at 89° to its shortest bond (to C)", "isotope": "45Sc", "quadrupole_coupling_size_MHz": 4.29, "highest_NQR_line_MHz": 0.911}, "C": {"Vzz_1e21_V_per_m2": 0.85, "asymmetry": 0.0}}}, "ground_state": {"method": "r²SCAN+rVV10", "program": "dft", "energy_above_hull_meV_per_atom": 12, "magnetic_order": "ferromagnetic", "kind_of_order_is_decided_in_this_method": false}, "notes_on_the_results": {"notes": ["At Y and C, a coarser mesh of k-points may change the gradient by up to a quarter, or by 0.04 × 10²¹ V/m² where it is small.", "The remaining notes are on the crystal's structure and ground state.", "The magnetic order is undecided, since no order with opposed spins was tried. DFT often gives a metal weak moments that the real one lacks, so this one's may not be real."]}, "run_times": {"this_property": ["r²SCAN+rVV10 single point with electric field gradients, 2 runs (6 atoms, spin-polarised): 58 s (1,728 k-points) and 2.2 min (3,430 k-points) on 16 vCPUs (AMD EPYC)."]}}